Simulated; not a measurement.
{"material": "amorphous Nb₀.₇Y₀.₃O₂.₂ on InGaAs₂", "family": "amorphous insulators on silicon, germanium and other cubic channels", "design": {"channel": "InGaAs2", "host": "Nb", "guest": "Y", "share": 0.3, "nitrogen": 0}, "what": "one periodic stack of amorphous Nb₀.₇Y₀.₃O₂.₂ and InGaAs₂(001), with two interfaces", "formula": "Ga24In24Nb28Y12As40O100", "method": "A stack is periodic, with two abrupt interfaces on InGaAs₂(001), and has no native oxide, interlayer, hydrogen or fixed charge. Both of the channel's faces end in Ga and In. The insulator has just enough extra anions to take the electrons of the faces' cut bonds. The channel is an unstrained, ordered cell of eight atoms, and not a random alloy. The insulator was melted and quenched between the faces by the learned potential PET-MAD, with every mass set to 25 u, under restraints that keep the channel whole, its back bonds free of anions, the anions apart and the film unpolarised. Then r²SCAN relaxed it for up to about eight steps at one k-point, with the channel's inner planes held, and lined up the two sides by the potentials at their atoms. The insulator's edges are medians over 6 cells of the glass alone, which PET-MAD quenched and r²SCAN relaxed. They are from PBE0 with 1/ε∞ of exact exchange, in one snapshot of PET-MAD's zero-point and 300 K vibrations. The channel's edges are HSE06's at r²SCAN's lattice, with the valence edge raised as spin–orbit coupling raises r²SCAN's. The code is our DFT code, but for the channel's lattice and spin–orbit shift and the glass's ε∞, which are VASP's.", "check_against_measurements": {"summary": "This method failed its check, against internal photoemission from one group on 12 channels and photoemission from seven groups on silicon. Between channels, a change in the insulator's conduction edge over the channel's valence edge was 0.68 eV off (root mean square), where 0.5 was allowed and predicting no change gives 0.70. A change of insulator was 0.69 eV off for electrons, against 0.64, and 0.87 for holes, against 0.92. Without silica, both were about twice as far off as predicting no change. Against internal photoemission, the conduction edges of insulators other than silica lay 0.5 eV too low on silicon, on average, and 0.5 eV too high on germanium. Barriers for holes were 0.7 eV too high on average, and Al₂O₃'s and HfO₂'s on silicon 0.9 to 2.3 eV too high. Nine of the alloy channels weren't compared, SiGe among them. The channel's gap, which the barrier for electrons subtracts, is unchecked, as are the density, the permittivity and the bonds.", "properties": {}}, "caveats": ["The potential feels no long-range field, and it sets where the ions near the interface end up, and so the interface's dipole. Melting eight pairs again in r²SCAN moved their mean barriers by up to 0.7 eV, and the standard errors leave that out.", "A stack has a gap if r²SCAN gives it over 0.3 eV at its one k-point. The others are averaged in, and the mean is unsound if they are the majority.", "By our own rule, a cell is partly crystallised if its cations' strongest Bragg peak is over half a perfect crystal's. Glassy ones have 0.15 to 0.4 of it, and some lie between.", "The hybrid's gaps of these glasses can miss those of real films by about 2 eV either way. Silica's is 9.9 eV against a measured 8.9 (Afanas'ev and Stesmans, 2000)."], "this_stack": {"electron_barrier_ev": 1.799, "hole_barrier_ev": 3.049, "r2scan_gap_at_one_k_point_ev": 1.308}, "mean_of_all_stacks": {"electron_barrier_ev": 1.833, "hole_barrier_ev": 3.016, "percent_with_a_gap": 100.0}, "partly_crystallised": false, "strongest_bragg_peak_of_the_cations": 0.222, "mean_atom_of_the_channel_faces": {"bonds_to_insulator_anions": 2.0, "bonds_to_insulator_cations": 0.0, "bonds_along_the_face": 0.0, "share_with_under_four_bonds": 0.125}, "largest_force_left_ev_angstrom": 0.36, "quench_ps": 13.8, "structure_from_learned_potential": {"lattice_angstrom": [[11.782, 0.0, 0.0], [0.0, 11.782, 0.0], [0.0, 0.0, 36.597]], "sites_fractional": [["Ga", 0.9985, 0.0331, 0.397], ["In", 0.2302, 0.2426, 0.4075], ["Ga", 0.0962, 0.5187, 0.4053], ["In", 0.257, 0.7987, 0.4033], ["Ga", 0.4842, 0.0102, 0.4065], ["In", 0.7117, 0.2031, 0.4022], ["Ga", 0.5194, 0.5303, 0.3964], ["In", 0.7214, 0.7173, 0.3939], ["As", 0.1308, 0.3736, 0.3587], ["As", 0.3788, 0.1339, 0.3636], ["As", 0.1005, 0.8821, 0.3612], ["As", 0.3884, 0.6542, 0.3615], ["As", 0.6189, 0.3745, 0.3639], ["As", 0.8759, 0.1403, 0.3577], ["As", 0.6132, 0.8861, 0.3645], ["As", 0.9048, 0.6188, 0.3694], ["Ga", 0.0025, 0.2584, 0.3198], ["In", 0.249, 0.0027, 0.3231], ["Ga", 0.9976, 0.7471, 0.3227], ["In", 0.2648, 0.5139, 0.3218], ["Ga", 0.4996, 0.2532, 0.323], ["In", 0.7493, 0.9981, 0.3208], ["Ga", 0.5062, 0.7596, 0.3205], ["In", 0.7593, 0.5002, 0.3247], ["As", 0.1151, 0.125, 0.2817], ["As", 0.385, 0.375, 0.2817], ["As", 0.1151, 0.625, 0.2817], ["As", 0.385, 0.875, 0.2817], ["As", 0.6151, 0.125, 0.2817], ["As", 0.885, 0.375, 0.2817], ["As", 0.6151, 0.625, 0.2817], ["As", 0.885, 0.875, 0.2817], ["Ga", 0.0, 0.0, 0.2414], ["In", 0.25, 0.25, 0.2414], ["Ga", 0.0, 0.5, 0.2414], ["In", 0.25, 0.75, 0.2414], ["Ga", 0.5, 0.0, 0.2414], ["In", 0.75, 0.25, 0.2414], ["Ga", 0.5, 0.5, 0.2414], ["In", 0.75, 0.75, 0.2414], ["As", 0.1151, 0.375, 0.2012], ["As", 0.385, 0.125, 0.2012], ["As", 0.1151, 0.875, 0.2012], ["As", 0.385, 0.625, 0.2012], ["As", 0.6151, 0.375, 0.2012], ["As", 0.885, 0.125, 0.2012], ["As", 0.6151, 0.875, 0.2012], ["As", 0.885, 0.625, 0.2012], ["Ga", 0.0, 0.25, 0.161], ["In", 0.25, 0.0, 0.161], ["Ga", 0.0, 0.75, 0.161], ["In", 0.25, 0.5, 0.161], ["Ga", 0.5, 0.25, 0.161], ["In", 0.75, 0.0, 0.161], ["Ga", 0.5, 0.75, 0.161], ["In", 0.75, 0.5, 0.161], ["As", 0.1151, 0.125, 0.1207], ["As", 0.385, 0.375, 0.1207], ["As", 0.1151, 0.625, 0.1207], ["As", 0.385, 0.875, 0.1207], ["As", 0.6151, 0.125, 0.1207], ["As", 0.885, 0.375, 0.1207], ["As", 0.6151, 0.625, 0.1207], ["As", 0.885, 0.875, 0.1207], ["Ga", 0.9974, 0.0055, 0.0818], ["In", 0.2435, 0.2566, 0.0807], ["Ga", 0.9949, 0.5026, 0.0801], ["In", 0.2498, 0.7517, 0.079], ["Ga", 0.4993, 0.0008, 0.0792], ["In", 0.7448, 0.2561, 0.0781], ["Ga", 0.5025, 0.4998, 0.0798], ["In", 0.7417, 0.7562, 0.0793], ["As", 0.1097, 0.3823, 0.0388], ["As", 0.3834, 0.1332, 0.0424], ["As", 0.1134, 0.8864, 0.0418], ["As", 0.388, 0.6237, 0.0394], ["As", 0.6134, 0.3833, 0.035], ["As", 0.881, 0.1228, 0.0403], ["As", 0.6129, 0.8806, 0.0353], ["As", 0.873, 0.623, 0.0404], ["Ga", 0.0003, 0.2436, 0.0015], ["In", 0.224, 0.0377, 0.0039], ["Ga", 0.9837, 0.7647, 0.0068], ["In", 0.2795, 0.4715, 0.0016], ["Ga", 0.4834, 0.2574, 0.9981], ["In", 0.7859, 0.9696, 0.9973], ["Ga", 0.5028, 0.7416, 0.9965], ["In", 0.7185, 0.5418, 0.9939], ["O", 0.7743, 0.064, 0.9497], ["O", 0.9412, 0.051, 0.8564], ["Nb", 0.1716, 0.586, 0.5542], ["Nb", 0.1171, 0.6195, 0.938], ["O", 0.3602, 0.3247, 0.615], ["Nb", 0.0923, 0.1938, 0.9262], ["Y", 0.7063, 0.0769, 0.626], ["O", 0.0477, 0.6174, 0.5818], ["O", 0.2536, 0.5303, 0.9479], ["O", 0.3038, 0.6244, 0.5944], ["O", 0.3931, 0.9056, 0.4303], ["Y", 0.6143, 0.8794, 0.8754], ["O", 0.2967, 0.0878, 0.8404], ["Nb", 0.9028, 0.1692, 0.4743], ["O", 0.3471, 0.1722, 0.5571], ["Y", 0.3249, 0.8206, 0.4875], ["Nb", 0.3461, 0.6931, 0.8761], ["Y", 0.4581, 0.3439, 0.666], ["O", 0.9537, 0.2792, 0.9546], ["O", 0.5776, 0.2586, 0.7034], ["O", 0.2169, 0.7095, 0.9045], ["O", 0.3898, 0.6491, 0.4679], ["O", 0.6776, 0.0571, 0.8767], ["O", 0.7723, 0.2291, 0.6652], ["O", 0.015, 0.2934, 0.6047], ["O", 0.7594, 0.2352, 0.4583], ["O", 0.5117, 0.9982, 0.8307], ["O", 0.5578, 0.1752, 0.6129], ["Y", 0.9277, 0.6157, 0.6259], ["O", 0.486, 0.4957, 0.6334], ["Y", 0.3491, 0.399, 0.9151], ["Nb", 0.16, 0.4056, 0.6974], ["Y", 0.1601, 0.3357, 0.4989], ["O", 0.9022, 0.0544, 0.4375], ["O", 0.5718, 0.1253, 0.428], ["O", 0.0481, 0.0729, 0.492], ["O", 0.5786, 0.2074, 0.8271], ["O", 0.8389, 0.2043, 0.7349], ["Nb", 0.9983, 0.2246, 0.7456], ["Nb", 0.4076, 0.4869, 0.5904], ["O", 0.4567, 0.7974, 0.5274], ["O", 0.1572, 0.3919, 0.6442], ["O", 0.8066, 0.1096, 0.81], ["O", 0.0691, 0.0928, 0.7432], ["O", 0.2185, 0.2722, 0.9118], ["O", 0.0032, 0.7189, 0.6649], ["O", 0.7304, 0.7415, 0.8971], ["Nb", 0.9749, 0.1647, 0.5685], ["O", 0.8604, 0.1635, 0.6065], ["O", 0.779, 0.6968, 0.6074], ["O", 0.6346, 0.088, 0.7597], ["O", 0.8, 0.3191, 0.8492], ["O", 0.6612, 0.541, 0.8662], ["Nb", 0.1084, 0.9111, 0.7555], ["O", 0.9865, 0.2513, 0.7977], ["O", 0.1026, 0.0571, 0.9103], ["O", 0.9991, 0.2826, 0.4661], ["O", 0.4597, 0.1019, 0.9016], ["Nb", 0.3916, 0.7547, 0.5724], ["Y", 0.8795, 0.3958, 0.9122], ["O", 0.6972, 0.271, 0.9116], ["O", 0.1214, 0.9064, 0.841], ["O", 0.5745, 0.1832, 0.5291], ["O", 0.3142, 0.3862, 0.6991], ["O", 0.2466, 0.9428, 0.7804], ["O", 0.121, 0.5523, 0.7044], ["O", 0.1682, 0.4223, 0.4406], ["Y", 0.5825, 0.2749, 0.4787], ["O", 0.3818, 0.3513, 0.9749], ["O", 0.1106, 0.7551, 0.7537], ["O", 0.3577, 0.8935, 0.8856], ["O", 0.5046, 0.7131, 0.8933], ["O", 0.2493, 0.1942, 0.4635], ["Y", 0.5578, 0.6126, 0.502], ["Y", 0.6155, 0.3615, 0.8666], ["O", 0.2433, 0.7159, 0.5331], ["O", 0.7562, 0.5253, 0.9372], ["O", 0.1323, 0.09, 0.4151], ["Nb", 0.6531, 0.1218, 0.926], ["O", 0.3143, 0.0354, 0.9558], ["O", 0.1197, 0.2385, 0.5512], ["O", 0.8777, 0.1741, 0.5272], ["O", 0.0949, 0.6761, 0.9841], ["O", 0.5602, 0.1688, 0.9659], ["O", 0.5307, 0.4645, 0.916], ["Nb", 0.4357, 0.1465, 0.8556], ["O", 0.682, 0.0369, 0.6839], ["O", 0.1975, 0.6279, 0.4227], ["O", 0.4034, 0.8129, 0.9645], ["O", 0.7238, 0.9147, 0.8225], ["O", 0.5968, 0.6511, 0.9683], ["O", 0.3253, 0.4242, 0.4925], ["O", 0.5278, 0.7674, 0.6003], ["Nb", 0.6781, 0.7802, 0.5805], ["O", 0.4714, 0.5884, 0.5546], ["O", 0.2696, 0.9922, 0.5083], ["Nb", 0.9098, 0.2129, 0.841], ["O", 0.4312, 0.3035, 0.8662], ["O", 0.871, 0.444, 0.6417], ["Nb", 0.1938, 0.2995, 0.6028], ["O", 0.9942, 0.7219, 0.9165], ["Nb", 0.4083, 0.937, 0.933], ["O", 0.57, 0.946, 0.9304], ["O", 0.1156, 0.3373, 0.7426], ["Nb", 0.8809, 0.6945, 0.884], ["O", 0.9595, 0.9328, 0.78], ["Nb", 0.905, 0.2953, 0.647], ["Nb", 0.648, 0.0703, 0.8107], ["O", 0.8829, 0.8402, 0.9801], ["Nb", 0.6197, 0.5935, 0.9116], ["O", 0.2452, 0.4352, 0.5687], ["Nb", 0.1247, 0.7292, 0.6974], ["O", 0.8953, 0.5493, 0.8716], ["O", 0.1165, 0.9032, 0.7056], ["O", 0.3211, 0.7638, 0.8306], ["O", 0.0383, 0.0275, 0.5717], ["O", 0.2051, 0.1533, 0.616], ["Nb", 0.6921, 0.1587, 0.7143], ["O", 0.2518, 0.7289, 0.6746], ["O", 0.0292, 0.4961, 0.9298], ["O", 0.9079, 0.7941, 0.8437], ["O", 0.5002, 0.3797, 0.562], ["O", 0.0036, 0.2858, 0.6877], ["O", 0.3448, 0.542, 0.8711], ["Y", 0.2287, 0.0346, 0.5677], ["Nb", 0.8873, 0.942, 0.8249], ["Nb", 0.1781, 0.0408, 0.4683], ["O", 0.4069, 0.4451, 0.4204], ["O", 0.1196, 0.1602, 0.9806], ["O", 0.1782, 0.8847, 0.4515], ["Nb", 0.2639, 0.9231, 0.8331], ["O", 0.9918, 0.2598, 0.883], ["O", 0.6832, 0.7222, 0.5338], ["O", 0.7123, 0.9322, 0.5882], ["O", 0.3146, 0.8834, 0.5851], ["O", 0.5901, 0.4457, 0.4854], ["Nb", 0.3101, 0.516, 0.4532], ["O", 0.1143, 0.5141, 0.5139], ["O", 0.6149, 0.6194, 0.4242], ["Nb", 0.4887, 0.224, 0.5691]]}, "structure_after_r2scan": {"lattice_angstrom": [[11.782, 0.0, 0.0], [0.0, 11.782, 0.0], [0.0, 0.0, 36.597]], "sites_fractional": [["Ga", 0.9978, 0.0204, 0.3983], ["In", 0.2386, 0.2126, 0.4111], ["Ga", 0.1106, 0.4616, 0.4088], ["In", 0.2159, 0.742, 0.4023], ["Ga", 0.5022, 0.0157, 0.4138], ["In", 0.7201, 0.2171, 0.4083], ["Ga", 0.5182, 0.5258, 0.3982], ["In", 0.7205, 0.7106, 0.3945], ["As", 0.1385, 0.3462, 0.3571], ["As", 0.3877, 0.1206, 0.3667], ["As", 0.0922, 0.869, 0.3608], ["As", 0.3853, 0.6474, 0.3629], ["As", 0.6206, 0.3735, 0.3651], ["As", 0.8751, 0.1389, 0.3612], ["As", 0.6129, 0.8833, 0.3671], ["As", 0.8989, 0.6108, 0.3681], ["Ga", 0.9949, 0.251, 0.3197], ["In", 0.2476, 0.9965, 0.325], ["Ga", 0.986, 0.7396, 0.3217], ["In", 0.259, 0.5073, 0.3224], ["Ga", 0.4991, 0.2509, 0.3243], ["In", 0.7485, 0.9966, 0.3226], ["Ga", 0.5039, 0.7601, 0.3218], ["In", 0.756, 0.4997, 0.324], ["As", 0.1151, 0.125, 0.2817], ["As", 0.385, 0.375, 0.2817], ["As", 0.1151, 0.625, 0.2817], ["As", 0.385, 0.875, 0.2817], ["As", 0.6151, 0.125, 0.2817], ["As", 0.885, 0.375, 0.2817], ["As", 0.6151, 0.625, 0.2817], ["As", 0.885, 0.875, 0.2817], ["Ga", 0.0, 0.0, 0.2414], ["In", 0.25, 0.25, 0.2414], ["Ga", 0.0, 0.5, 0.2414], ["In", 0.25, 0.75, 0.2414], ["Ga", 0.5, 0.0, 0.2414], ["In", 0.75, 0.25, 0.2414], ["Ga", 0.5, 0.5, 0.2414], ["In", 0.75, 0.75, 0.2414], ["As", 0.1151, 0.375, 0.2012], ["As", 0.385, 0.125, 0.2012], ["As", 0.1151, 0.875, 0.2012], ["As", 0.385, 0.625, 0.2012], ["As", 0.6151, 0.375, 0.2012], ["As", 0.885, 0.125, 0.2012], ["As", 0.6151, 0.875, 0.2012], ["As", 0.885, 0.625, 0.2012], ["Ga", 0.0, 0.25, 0.161], ["In", 0.25, 0.0, 0.161], ["Ga", 0.0, 0.75, 0.161], ["In", 0.25, 0.5, 0.161], ["Ga", 0.5, 0.25, 0.161], ["In", 0.75, 0.0, 0.161], ["Ga", 0.5, 0.75, 0.161], ["In", 0.75, 0.5, 0.161], ["As", 0.1151, 0.125, 0.1207], ["As", 0.385, 0.375, 0.1207], ["As", 0.1151, 0.625, 0.1207], ["As", 0.385, 0.875, 0.1207], ["As", 0.6151, 0.125, 0.1207], ["As", 0.885, 0.375, 0.1207], ["As", 0.6151, 0.625, 0.1207], ["As", 0.885, 0.875, 0.1207], ["Ga", 0.0002, 0.0022, 0.081], ["In", 0.247, 0.2521, 0.0802], ["Ga", 0.9993, 0.4983, 0.0803], ["In", 0.2523, 0.7485, 0.0789], ["Ga", 0.5017, 0.9965, 0.0792], ["In", 0.7487, 0.2512, 0.0785], ["Ga", 0.505, 0.4955, 0.0799], ["In", 0.7455, 0.752, 0.0792], ["As", 0.1112, 0.3764, 0.0381], ["As", 0.3849, 0.1247, 0.0418], ["As", 0.116, 0.881, 0.0409], ["As", 0.3897, 0.6168, 0.0398], ["As", 0.6151, 0.3743, 0.0357], ["As", 0.8824, 0.1182, 0.0394], ["As", 0.6143, 0.8734, 0.0349], ["As", 0.8789, 0.6175, 0.041], ["Ga", 0.0013, 0.2385, 0.9998], ["In", 0.2251, 0.0321, 0.0022], ["Ga", 0.9909, 0.7545, 0.0057], ["In", 0.2843, 0.4622, 0.0019], ["Ga", 0.4882, 0.2456, 0.9979], ["In", 0.7896, 0.9594, 0.9978], ["Ga", 0.5094, 0.7265, 0.9968], ["In", 0.7268, 0.5284, 0.9962], ["O", 0.7767, 0.051, 0.9495], ["O", 0.9802, 0.0434, 0.8449], ["Nb", 0.1986, 0.5408, 0.5525], ["Nb", 0.1246, 0.6055, 0.938], ["O", 0.3821, 0.2724, 0.6088], ["Nb", 0.089, 0.1819, 0.9245], ["Y", 0.7247, 0.0286, 0.6275], ["O", 0.0685, 0.5582, 0.5785], ["O", 0.2617, 0.5166, 0.9477], ["O", 0.3294, 0.5586, 0.5917], ["O", 0.4436, 0.9193, 0.4464], ["Y", 0.6146, 0.8557, 0.8765], ["O", 0.304, 0.0607, 0.8386], ["Nb", 0.9092, 0.1399, 0.4782], ["O", 0.384, 0.0826, 0.5593], ["Y", 0.3661, 0.8064, 0.4835], ["Nb", 0.3555, 0.6727, 0.8764], ["Y", 0.5085, 0.2846, 0.6566], ["O", 0.9543, 0.2697, 0.9523], ["O", 0.5986, 0.2143, 0.7041], ["O", 0.2213, 0.6928, 0.9027], ["O", 0.3949, 0.6163, 0.472], ["O", 0.6781, 0.031, 0.8761], ["O", 0.7812, 0.188, 0.664], ["O", 0.035, 0.244, 0.6036], ["O", 0.7727, 0.2192, 0.4652], ["O", 0.5105, 0.9706, 0.8294], ["O", 0.5795, 0.1423, 0.6167], ["Y", 0.9537, 0.5648, 0.6254], ["O", 0.5334, 0.428, 0.6185], ["Y", 0.3528, 0.3785, 0.9155], ["Nb", 0.221, 0.3767, 0.6945], ["Y", 0.1881, 0.2886, 0.5028], ["O", 0.9024, 0.0361, 0.4388], ["O", 0.5781, 0.141, 0.4334], ["O", 0.0513, 0.023, 0.4914], ["O", 0.581, 0.1804, 0.8274], ["O", 0.8589, 0.155, 0.735], ["Nb", 0.0205, 0.1871, 0.7418], ["Nb", 0.4349, 0.4288, 0.5801], ["O", 0.4802, 0.7585, 0.5284], ["O", 0.1816, 0.3444, 0.645], ["O", 0.8091, 0.0925, 0.8129], ["O", 0.0905, 0.0578, 0.7499], ["O", 0.2224, 0.251, 0.911], ["O", 0.0334, 0.6603, 0.6667], ["O", 0.735, 0.7227, 0.8984], ["Nb", 0.9951, 0.1102, 0.5693], ["O", 0.8839, 0.1083, 0.6088], ["O", 0.8053, 0.6492, 0.6071], ["O", 0.6484, 0.0516, 0.7608], ["O", 0.8069, 0.3043, 0.8453], ["O", 0.6782, 0.5146, 0.8691], ["Nb", 0.1261, 0.8712, 0.7599], ["O", 0.9944, 0.2449, 0.7915], ["O", 0.0892, 0.0409, 0.9127], ["O", 0.0157, 0.2479, 0.4758], ["O", 0.4648, 0.0823, 0.9012], ["Nb", 0.4112, 0.704, 0.5706], ["Y", 0.8854, 0.3866, 0.9089], ["O", 0.6987, 0.2493, 0.9081], ["O", 0.1477, 0.8724, 0.8248], ["O", 0.6102, 0.1251, 0.5337], ["O", 0.372, 0.345, 0.6924], ["O", 0.2843, 0.9126, 0.7731], ["O", 0.1916, 0.5241, 0.7052], ["O", 0.1876, 0.3639, 0.4417], ["Y", 0.5824, 0.2548, 0.4872], ["O", 0.3844, 0.3388, 0.9757], ["O", 0.1478, 0.7174, 0.7563], ["O", 0.3774, 0.8683, 0.8853], ["O", 0.512, 0.6846, 0.8952], ["O", 0.2611, 0.1461, 0.4688], ["Y", 0.585, 0.5881, 0.4948], ["Y", 0.6198, 0.3407, 0.8639], ["O", 0.2652, 0.6783, 0.5375], ["O", 0.7639, 0.504, 0.9399], ["O", 0.1342, 0.0653, 0.4185], ["Nb", 0.6545, 0.1035, 0.9253], ["O", 0.3152, 0.0155, 0.9546], ["O", 0.1467, 0.1755, 0.5527], ["O", 0.8896, 0.123, 0.5309], ["O", 0.1027, 0.6615, 0.9846], ["O", 0.5648, 0.1577, 0.9651], ["O", 0.5363, 0.4419, 0.9166], ["Nb", 0.4387, 0.1272, 0.8552], ["O", 0.7033, 0.9901, 0.6851], ["O", 0.186, 0.5821, 0.4285], ["O", 0.408, 0.7951, 0.965], ["O", 0.7303, 0.8932, 0.8224], ["O", 0.6039, 0.6331, 0.9698], ["O", 0.3593, 0.3664, 0.4894], ["O", 0.5499, 0.6945, 0.5988], ["Nb", 0.6978, 0.7282, 0.581], ["O", 0.4898, 0.533, 0.5461], ["O", 0.2644, 0.94, 0.5115], ["Nb", 0.9214, 0.2032, 0.8355], ["O", 0.4336, 0.2831, 0.8657], ["O", 0.9018, 0.3964, 0.644], ["Nb", 0.2127, 0.2485, 0.6021], ["O", 0.9971, 0.7093, 0.9203], ["Nb", 0.4136, 0.9178, 0.9331], ["O", 0.5758, 0.928, 0.9319], ["O", 0.1465, 0.2925, 0.7312], ["Nb", 0.8887, 0.6891, 0.8858], ["O", 0.9653, 0.8915, 0.7785], ["Nb", 0.9211, 0.2422, 0.6462], ["Nb", 0.6504, 0.0393, 0.8118], ["O", 0.8854, 0.8293, 0.9804], ["Nb", 0.628, 0.5683, 0.9135], ["O", 0.2559, 0.3766, 0.5629], ["Nb", 0.1513, 0.6972, 0.6988], ["O", 0.9069, 0.5458, 0.8717], ["O", 0.1106, 0.8641, 0.7099], ["O", 0.3501, 0.7414, 0.8295], ["O", 0.0538, 0.9716, 0.5751], ["O", 0.2282, 0.1057, 0.6169], ["Nb", 0.7118, 0.1141, 0.7148], ["O", 0.2724, 0.7268, 0.675], ["O", 0.0372, 0.4825, 0.929], ["O", 0.9224, 0.7991, 0.8492], ["O", 0.4975, 0.3094, 0.547], ["O", 0.0085, 0.2054, 0.6854], ["O", 0.3511, 0.5218, 0.8718], ["Y", 0.2441, 0.9705, 0.5708], ["Nb", 0.8972, 0.9312, 0.822], ["Nb", 0.1853, 0.0004, 0.4696], ["O", 0.4045, 0.4415, 0.4206], ["O", 0.121, 0.1558, 0.9796], ["O", 0.2095, 0.8473, 0.4484], ["Nb", 0.2947, 0.8985, 0.8244], ["O", 0.9952, 0.2469, 0.8798], ["O", 0.7056, 0.6804, 0.5335], ["O", 0.7187, 0.8814, 0.5913], ["O", 0.3446, 0.8288, 0.59], ["O", 0.6211, 0.4217, 0.4831], ["Nb", 0.3146, 0.4835, 0.4595], ["O", 0.1664, 0.4836, 0.5059], ["O", 0.6111, 0.616, 0.4278], ["Nb", 0.5102, 0.1624, 0.5691]]}, "definitions": "The barrier for holes is the channel's valence edge less the insulator's, and that for electrons is the insulator's conduction edge less the channel's. By our own rule, the glass's valence edge passes over one filled level for every 20 anions, which in oxides usually puts it 0.2 to 0.7 eV under the highest, and with nitrogen can put it further. Its conduction edge passes over up to as many empty levels that are spread over fewer than ten atoms.", "run_times": ["r²SCAN and HSE06 on the channel's crystal in our DFT code (8 atoms): 279 s on 16 vCPUs (AMD EPYC).", "melt, quench and vibrations of the glass with PET-MAD, 6 runs (96 atoms): 1,272 to 2,808 s each on 4 vCPUs (AMD EPYC, Intel Xeon).", "r²SCAN relaxation of the glass in our DFT code, 6 runs (96 atoms): 210 to 932 s each on 16 vCPUs (AMD EPYC, Intel Xeon).", "levels of the glass in our DFT code, once with HSE06 and twice with dielectric-dependent PBE0, 6 runs (96 atoms): 235 to 480 s each on 16 vCPUs (AMD EPYC, Intel Xeon).", "melt and quench of the insulator on the channel with PET-MAD, 10 runs (228 atoms): 1,077 to 1,398 s each on 16 vCPUs (AMD EPYC).", "r²SCAN relaxation of the stack in our DFT code, 10 runs (228 atoms): 304 to 681 s each on 16 vCPUs (AMD EPYC, Intel Xeon)."]}